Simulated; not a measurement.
{"formula": "K3SrAc2O6", "space_group": "C2/m", "property": "plasma frequency and Fermi velocity", "method": {"name": "r²SCAN", "program": "The DFT code and BoltzTraP2 26.3.1", "known_error": "In our tests on 28 metals, its plasma frequencies missed the measured ones by 13% in the median and were mostly too high, most of all in the magnets Fe and FeSn, at 1.7 and 2.6 times the measured."}, "notes": ["BoltzTraP2 interpolated the bands from 654 irreducible k-points. The sums over the Fermi surface are at 300 K, without spin–orbit coupling. The plasma frequency is Drude's, unscreened. All electrons are taken to have one mean free path λ, which isn't calculated. Correlations that make electrons heavier are left out.", "These are the figures of the magnetic order that is given, and can change much with that order.", "The remaining notes are on the crystal's structure and ground state.", "r²SCAN can give a metal moments that are too large, or that the real one lacks, and can choose the wrong order."], "caution": "The crystal's structure or ground state is in some doubt; see the notes after the results.", "values": {"plasma_frequency_eV": 0.66, "rms_fermi_velocity_1e5_m_per_s": 0.86, "resistivity_times_mean_free_path_1e-16_ohm_m2": 108, "lowest_plasma_frequency_eV": 0.35, "highest_plasma_frequency_eV": 1.03, "resistivity_times_mean_free_path_along_best_axis_1e-16_ohm_m2": 49.7, "resistivity_times_mean_free_path_along_worst_axis_1e-16_ohm_m2": 278, "spin_polarisation_of_current_percent": -100}, "structure": {"cell": {"a": 6.501, "b": 11.49, "c": 6.598, "beta": 108.24}, "sites": [["K", "2a", 0, 0, 0], ["K", "4g", 0, 0.3396, 0], ["Sr", "2d", 0, 0.5, 0.5], ["Ac", "4h", 0, 0.1643, 0.5], ["O", "4i", 0.2268, 0, 0.7021], ["O", "8j", 0.2426, 0.3312, 0.703]], "relaxed_in": "r²SCAN", "starting_structure": "a calculated one from the Alexandria database"}, "ground_state": {"method": "r²SCAN", "program": "dft", "energy_above_hull_meV_per_atom": 51, "magnetic_order": "ferromagnetic", "kind_of_order_is_decided_in_this_method": false}, "notes_on_the_results": {"notes": ["The plasma frequency is 1.03 eV at 18° from a, 0.36 along b and 0.35 at 18° from the normal to the ab plane, with a root mean square of 0.66.", "The resistivity times λ is 49.7 × 10⁻¹⁶ Ω m² at 19° from a, 246 at 19° from the normal to the ab plane and 278 along b, with a harmonic mean of 108.", "The mean plasma frequency is 0.00 eV for the majority spin and 0.66 eV for the minority spin, which add in squares. In these sums the two spins have 0.00 and 0.44 states per eV and atom. With one relaxation time, the current's spin polarisation is 100%, in favour of the minority spin.", "The remaining notes are on the crystal's structure and ground state.", "The magnetic order is undecided, since the lowest states are too close to rank with confidence.", "The ground state's Fermi level lies about 0.2 eV below a gap of about 3.8 eV, with 1 hole between them for every 12 atoms. The crystal's carriers and moments are those of holes in its anions' p bands. A functional without exact exchange spreads such holes too far, and so can a hybrid on the same symmetric structure. A real crystal would probably trap them, on single anions or in bonds between two, and not be a magnetic metal."]}, "run_times": {"this_property": ["r²SCAN single point with band energies, 5 runs (12 atoms, 8×8×8 k-mesh, spin-polarised): from 83 s (bands at 94 k-points) to 2.7 min (bands at 654 k-points) on 16 vCPUs (Intel Xeon), summing to 10 min.", "BoltzTraP2, band interpolation and Boltzmann transport, 3 runs (12 atoms, 11 bands): from 5 s (94 irreducible k-points) to 7 s (654 irreducible k-points) on 4 vCPUs (Intel Xeon), summing to 17 s.", "Together these used 2.7 vCPU-hours."]}}